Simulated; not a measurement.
{"formula": "Mg2InGa8", "space_group": "P4/mmm", "property": "relaxed structure and formation energy", "method": {"name": "r²SCAN", "program": "dft", "known_error": "On alloys and other crystals with few anions or none in our tests, it missed measured formation enthalpies by 0.05 eV per atom and volumes by 1.5% on average. Its competing phases and elements may have used any of our builds. Put on one zero, their energies agreed within 0.13 meV per atom in nine of ten, but about one magnetic run in fifty ended in another state."}, "notes": ["A learned potential took the relaxation's first steps, and DFT finished it. No distortion of lower symmetry was looked for, except any that an order of spins or orbitals brings, so the crystal may be unstable against one.", "The hull is built from a list of measured and predicted phases of these elements, in the same method. Most of those were relaxed by a learned potential and then loosely by DFT, which in a few left the potential's cell as it was.", "The states at the Fermi level are averaged over about 0.1 eV.", "A label such as Ga1 counts that element's sites, in the structure's order.", "The formation energy is relative to hcp Mg, tetragonal In and α-Ga.", "Our list of phases has no other structure of this formula, so none was compared."], "structure": {"cell": {"a": 4.078, "c": 12.697}, "sites": [["Mg", "2g", 0, 0, 0.3369], ["In", "1a", 0, 0, 0], ["Ga", "2e", 0, 0.5, 0.5], ["Ga", "2h", 0.5, 0.5, 0.327], ["Ga", "4i", 0, 0.5, 0.1684]], "relaxed_in": "r²SCAN", "before_relaxation": {"source": "a calculated one from the Alexandria database", "space_group": "P4/mmm", "cell": {"a": 4.163, "c": 12.78}, "sites": [["Mg", "2g", 0, 0, 0.3371], ["In", "1a", 0, 0, 0], ["Ga", "2e", 0, 0.5, 0.5], ["Ga", "2h", 0.5, 0.5, 0.3314], ["Ga", "4i", 0, 0.5, 0.1687]]}}, "values": {"formation_energy_eV_per_atom": 0.005, "energy_above_hull_meV_per_atom": 92, "cohesive_energy_eV_per_atom": 2.59, "band_gap_eV": 0.0, "states_at_fermi_level_per_eV_per_atom": 0.33, "unenhanced_sommerfeld_coefficient_mJ_per_K2_per_mol_of_atoms": 0.77, "density_g_per_cm3": 5.67, "volume_Å3_per_atom": 19.19, "magnetic_order": "none", "dimensions_of_bonding": 3, "is_polar": false, "nearest_neighbours_Å": {"Ga–Ga": 2.87, "Mg–Ga": 2.89, "In–Ga": 2.95}, "neighbours": {"Mg": "12 Ga (4 at 2.89, 4 at 2.91 and 4 at 2.96 Å) [cuboctahedron]", "In": "8 Ga at 2.95 Å", "Ga1": "8 Ga (4 at 2.88 and 4 at 3.00 Å) and 4 Mg at 2.91 Å [cuboctahedron]", "Ga2": "8 Ga (4 at 2.87 and 4 at 3.00 Å) and 4 Mg at 2.89 Å [cuboctahedron]", "Ga3": "6 Ga (2 at 2.87 and 4 at 2.88 Å), 2 In at 2.95 Å and 2 Mg at 2.96 Å"}, "lowest_mixture_of_other_formulas": [{"formula": "Mg2Ga5", "space_group": "I4/mmm", "share_of_atoms": 0.636, "formation_energy_eV_per_atom": -0.137, "structure_is_from": "the Materials Project"}, {"formula": "Ga", "share_of_atoms": 0.273}, {"formula": "In", "share_of_atoms": 0.091}], "energy_above_that_mixture_meV_per_atom": 92}, "notes_on_the_results": {"notes": ["No moments survive from a start with parallel spins."]}, "run_times": {"relaxation_and_ground_state": ["The learned potential PET-MAD, first guess at the structure, which DFT may not use (11 atoms): 11 s on 4 vCPUs (Intel Xeon).", "r²SCAN single point, 4 runs (11 atoms): from 8 s (144 k-points, light settings) to 24 s (432 k-points) on 4 vCPUs (AMD EPYC), summing to 58 s.", "r²SCAN relaxation, 2 runs (11 atoms, 5 steps): 9 s (243 k-points) and 11 s (432 k-points) on 16 vCPUs (AMD EPYC).", "r²SCAN single point with band energies (11 atoms, 196 k-points, bands at 123 k-points): 8 s on 16 vCPUs (AMD EPYC).", "Together these used 12 vCPU-minutes."]}}